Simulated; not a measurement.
{"formula": "NiCr3(PO4)4", "space_group": "Pm", "property": "band gap", "method": {"name": "HSE06, without phonons or spin–orbit coupling", "program": "dft", "known_error": "In our tests on 44 magnetic insulators of 3d metals, HSE06 missed the measured gap, mostly an edge of absorption, by 0.7 eV on average, and was usually too wide."}, "notes": ["Whether the gap is direct is judged in the zone of the magnetic cell, which is twice as large as the crystal's primitive cell and folds its bands.", "HSE06 can hold up moments and open a false gap in a compound that is really a metal, as many with one d electron or a mixed valence are.", "The remaining notes are on the crystal's structure and ground state.", "r²SCAN+U can choose the wrong magnetic order, or give one to a crystal that really has none."], "values": {"band_gap_eV": 1.34, "gap_type": "indirect", "least_direct_gap_eV": 1.41, "sizes_of_the_largest_moments_within_atomic_spheres_μB": {"Cr": 2.42, "Ni": 1.7}}, "structure": {"cell": {"a": 4.692, "b": 5.639, "c": 9.756, "beta": 90.37}, "sites": [["Ni", "1a", 0.0305, 0, -0.0021], ["Cr", "1a", 0.4252, 0, 0.5012], ["Cr", "1b", 0.528, 0.5, 0.0453], ["Cr", "1b", 0.9223, 0.5, 0.5406], ["P", "1a", 0.5611, 0, 0.1843], ["P", "1a", 0.8638, 0, 0.6826], ["P", "1b", 0.0955, 0.5, 0.8627], ["P", "1b", 0.3586, 0.5, 0.359], ["O", "1a", 0.1809, 0, 0.6566], ["O", "1a", 0.2443, 0, 0.1679], ["O", "1a", 0.6506, 0, 0.3333], ["O", "1a", 0.7979, 0, 0.8318], ["O", "1b", 0.1462, 0.5, 0.7102], ["O", "1b", 0.2884, 0.5, 0.2074], ["O", "1b", 0.6769, 0.5, 0.3815], ["O", "1b", 0.7797, 0.5, 0.8922], ["O", "2c", 0.2574, 0.2942, 0.9389], ["O", "2c", 0.2071, 0.2897, 0.4364], ["O", "2c", 0.7047, 0.2154, 0.1058], ["O", "2c", 0.709, 0.2103, 0.6034]], "relaxed_in": "r²SCAN+U (U = 2.4 eV on Ni and 1 eV on Cr)", "starting_structure": "a calculated one from the Materials Project"}, "ground_state": {"method": "r²SCAN+U", "program": "dft", "energy_above_hull_meV_per_atom": 46, "band_gap_eV": 0.31, "magnetic_order": "antiferromagnetic"}, "run_times": {"this_property": ["HSE06 single point with band energies (48 atoms, 18 k-points, bands at 9 k-points, spin-polarised): 2.2 min on 32 vCPUs (AMD EPYC)."]}}